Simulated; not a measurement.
{"formula": "CuAlTe2", "space_group": "I-42d", "property": "point defect", "of": {"defect": "Si on Al's site"}, "method": {"name": "HSE06 supercell at one k-point, with the atoms held where r²SCAN+rVV10 left them after a search in PBEsol, and corrected for its size", "program": "VASP 6.6.1, with our DFT code for the band gap and the permittivities, and pydefect 0.10.1 for the correction", "known_error": "Twenty donors' levels were 0.13 eV from measured ones on average, but the eight deeper than 0.1 eV were 0.3 off and the worst 1.2."}, "notes": ["Charges from +1 to −3 were calculated, in a supercell of 48 atoms whose images lie 11.2 Å apart. There, at one mean-value k-point, away from Γ, VASP relaxed 18 defect structures with PBEsol, and then, with r²SCAN+rVV10, the best at each charge that the defect held. A relaxation stops, often at its first step in the second functional, once it is predicted to gain under 4 meV more in the first or 8 meV in the second, and that gain is counted. One that runs out of steps may have up to 50 meV left. The size correction (after Kumagai and Oba) uses a static permittivity of 9.9 to 10.3 by axis.", "The remaining notes are on the crystal's structure and ground state.", "r²SCAN+rVV10 puts Cu's and Ag's filled d levels too high, so such a compound's gap is typically 0.6 to 1.1 eV too narrow, and can close.", "With spin–orbit coupling a gap in r²SCAN+rVV10 is usually too narrow, so it needn't be nearer the real one than the gap without."], "caution": "Some of these results are doubtful; see the notes after them.", "values": {"host_band_gap_eV": 2.26, "stable_charges": [1, 0, -1], "transition_levels": [{"charges": "+1/0", "above_valence_band_eV": 1.24, "below_conduction_band_eV": 1.02}, {"charges": "0/-1", "above_valence_band_eV": 1.3, "below_conduction_band_eV": 0.97}]}, "structure": {"cell": {"a": 6.014, "c": 11.955}, "sites": [["Cu", "4a", 0, 0, 0], ["Al", "4b", 0, 0, 0.5], ["Te", "8d", 0.2408, 0.25, 0.125]], "relaxed_in": "r²SCAN+rVV10", "starting_structure": "a calculated one from the Materials Project"}, "ground_state": {"method": "r²SCAN+rVV10", "program": "our DFT code", "energy_above_hull_meV_per_atom": 0, "magnetic_order": "none"}, "notes_on_the_results": {"notes": ["VASP then ran HSE06 on five of the defect's structures and on the perfect cell, with the atoms held. Those are the states that were stable in r²SCAN or might become so, and the hybrid hasn't tested any other charge. The valence-band top is the perfect cell's highest level, moved by r²SCAN's step from its k-point to the true top, and the gap of 2.3 eV is HSE06's by our DFT code. These values leave out spin–orbit coupling, which narrows the ground state's gap by 0.16 eV.", "As the Fermi level rises through the gap, the defect's charge goes from +1 to 0, then −1. (+1/0) lies 1.24 eV above the valence-band top and 1.02 eV below the conduction-band bottom. (0/−1) lies 1.30 eV above the valence-band top and 0.97 eV below the conduction-band bottom.", "Counting from the valence-band top, the study from r²SCAN+rVV10's energies, in the same gap, has (+1/0) at 1.23 eV; (0/−1) at 1.26 eV.", "At a charge of +1, it has 4 Te at 2.58 Å, where Al had 4 Te at 2.63 Å. At a charge of 0, with one unpaired electron and 79% of the atoms' spin on one Si and four Te, it has 4 Te at 2.67 Å, where Al had 4 Te at 2.63 Å. At a charge of −1, it has 2 Cu at 2.65 Å, 3 Te at 2.70 to 2.78 Å and 1 Al at 3.01 Å, where Al had 4 Te at 2.63 Å, and lies 2.0 Å off the site.", "At a charge of −1 it has moved so far that it is really an interstitial beside a vacancy. Only the nearest neighbours are listed, so longer bonds may be left out.", "The charge 0 is stable by only 0.03 eV, which is within this method's error, so it may not be stable at all."]}, "run_times": {"this_property": ["Our DFT code, r²SCAN single point, 2 runs (8 atoms): 8 s (75 k-points) and 12 s (200 k-points) on 4 vCPUs (AMD EPYC).", "Our DFT code, r²SCAN single point with band energies, 3 runs (8 atoms): from 6 s (5×5×5 k-mesh, bands at 4 k-points) to 10 s (75 k-points, bands at 49 k-points) on 4 vCPUs (AMD EPYC), summing to 23 s.", "Our DFT code, HSE06 single point with band energies (8 atoms, 75 k-points, bands at 4 k-points): 73 s on 16 vCPUs (AMD EPYC).", "Our DFT code, r²SCAN DFPT Γ-point phonons, permittivity and Born charges with their ground state (8 atoms, 75 k-points, 7×7×7 k-mesh for the density and further k-points of its own for the field's response): 46 s on 16 vCPUs (AMD EPYC).", "pydefect, finite-size charge corrections, 23 runs: 2 to 3 s each on 4 vCPUs, summing to 56 s.", "Its runs, timed or not, include those on the perfect crystal, and the semilocal search for the defect's structures."]}}